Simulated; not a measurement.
{"formula": "GeO2N", "space_group": "Pm", "property": "large polarons", "method": {"name": "r²SCAN+rVV10, by Fröhlich's model and Feynman's solution of it, from the band masses, the Born charges and the vibrations at Γ, with the response to a field in r²SCAN", "program": "dft", "known_error": "In our tests on six simple semiconductors and halides, the electrons' coupling lay within 20% of the value that follows from measurements in five (listed by Devreese, arXiv:cond-mat/0004497) and was half of it in CuCl (whose measured phonon we took from memory), and holes, edges of d or f bands and compounds of Pb, Bi or Po weren't tested."}, "notes": ["Masses are in electron masses, at the polar phonons' energy from each band edge, and α is the Fröhlich coupling. The model leaves out short-range forces, which can trap a carrier whatever its α.", "Here k is in the reciprocal vectors of the cell that is given.", "The remaining notes are on the crystal's structure and ground state.", "The gap in r²SCAN+rVV10 is typically 20 to 30% too narrow, by our tests."], "caution": "Some of these results are doubtful; see the notes after them.", "values": {"electron_frohlich_coupling": 2.5, "electron_polaron_binding_meV": 152, "electron_polaron_mass_m_e": 1.7, "hole_frohlich_coupling": 5.31, "hole_polaron_binding_meV": 340, "hole_polaron_mass_m_e": null, "mean_longitudinal_polar_phonon_meV": 59}, "structure": {"cell": {"a": 4.896, "b": 2.972, "c": 8.047, "beta": 104.69}, "sites": [["Ge", "1a", 0, 0, 0], ["Ge", "1a", 0.3954, 0, 0.748], ["O", "1a", 0.0652, 0, 0.7953], ["O", "1a", 0.6303, 0, 0.9533], ["O", "1b", 0.1224, 0.5, 0.1113], ["O", "1b", 0.4326, 0.5, 0.6385], ["N", "1a", 0.6485, 0, 0.3488], ["N", "1a", 0.8746, 0, 0.4114]], "relaxed_in": "r²SCAN+rVV10", "starting_structure": "a calculated one from the Alexandria database"}, "ground_state": {"method": "r²SCAN+rVV10", "program": "dft", "energy_above_hull_meV_per_atom": 147, "magnetic_order": "none"}, "notes_on_the_results": {"notes": ["ε∞ is 2.58 and ε₀ is 4.79, and 1/ε∞ − 1/ε₀, as a mean over directions, is 0.170. The longitudinal polar modes that screen most lie between 30 and 112 meV. One mean stands for them only roughly.", "Electrons, at Γ: the conductivity mass is 0.72, and α uses ⟨√m⟩² = 1.0. Summed over the polar modes, α is 2.50, and with a mean phonon of 59 meV the length √(ħ/2mω) is 8.0 Å. The polaron is bound by 152 meV, and its mass is 1.7. With the band's anisotropy, the coupling is taken to add to the polaron's mass as α = 3.72 would in a round band. By direction and band, the masses run from about 0.36 to 19 or more, so one mass stands for them only roughly.", "Holes, at the zone-boundary point k = (0, 0, 0.5): the conductivity mass is 2.9, and α uses ⟨√m⟩² = 4.8. Summed over the polar modes, α is 5.31, and with a mean phonon of 59 meV the length √(ħ/2mω) is 3.7 Å. The polaron is bound by 340 meV, and its mass is 220. With the band's anisotropy, the coupling is taken to add to the polaron's mass as α = 9.25 would in a round band. By direction and band, the masses run from about 1.1 to 180 or more, so one mass stands for them only roughly. The polaron's mass counts as no value, since at so strong a coupling it rises steeply with any error in α, and the carrier may trap itself."]}, "run_times": {"this_property": ["r²SCAN+rVV10 finite-difference Γ-point phonons with their ground state (8 atoms, 80 k-points): 39 s on 16 vCPUs (AMD EPYC).", "r²SCAN DFPT permittivity and Born charges with their ground state (8 atoms, 80 k-points, further k-points of its own for the field's response): 8 s on 16 vCPUs (AMD EPYC).", "r²SCAN+rVV10 single point with band energies, 2 runs (8 atoms, 80 k-points, bands at 105 k-points): 5 to 7 s each on 4 vCPUs (AMD EPYC).", "Together these used 13 vCPU-minutes."]}}